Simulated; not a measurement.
{"material": "amorphous SiO₂/largely crystalline HfO₂ with an oxide layer of 50% Ge and 50% Pm", "family": "dipole layers between amorphous silica and largely crystalline hafnia", "design": {"dopant": "Pm", "codopant": "Ge", "share": 50}, "added_cations_1e14_per_cm2": {"Ge": 3.63, "Pm": 3.63}, "method": "Learned potentials made this structure. NEP89 quenched the two films, and PET-MAD relaxed them, and then, with every mass set to 25 u, melted the middle of the stack at 5000 K, held it at 3200 K for 4.5 ps, cooled it to 1400 K in 9 ps and then to 100 K, and relaxed it. r²SCAN in our DFT code at 500 eV (PAW, Γ point, dipole correction) then relaxed it for up to 12 steps, towards 0.12 eV/Å. Atoms tagged 0 stayed where the potentials put them, and those tagged 2 moved as one body. The undoped stacks' and crystalline oxides' values were calculated beforehand in our DFT code, with the same PAW files. A threshold shift is the vacuum step of a blank, which is the same stack with a layer of HfO₂, less this stack's. The learned potential is poor for open 4f shells, so it melted La in place of Pm, and only the DFT relaxation tells the two apart. There Pm is trivalent, with its 4f electrons held in the core, so their levels are left out of the gap.", "check_against_measurements": "This method missed its check: for six elements, differences between mean shifts were 0.32 V off, where 0.25 was allowed and predicting no change gives 0.44. That supports a large change's direction, and not its size. The other quantities are unchecked. No measured shift was compared for Ge. No measured shift was compared for Pm.", "limits": "There is no silicon channel, gate metal or fixed charge, and the layer was put at the interface by hand. The potentials have no explicit long-range electrostatics. PET-MAD's energies favour large dipoles more than r²SCAN's do, so it probably exaggerates differences between layers. The slab's free faces can set its gap. The melt's height is fixed by an assumed volume for each oxide, which the added thickness mostly repeats.", "note": "This is one small glass. Its step scatters from glass to glass by 0.6 to 1.2 V, depending on the layer, so only the mean of many is a prediction. A state's shares are as our DFT code divides it among the atoms, and another division would give other shares.", "caution": "Some of these results are doubtful; see the notes after them.", "zero_of_the_shifts": "The blank only adds HfO₂ to HfO₂, which should shift nothing, yet its vacuum step lies 0.26 ± 0.05 V from that of the stack with no layer, for an unknown cause. So the zero of these shifts is unsure by about that much, and those from the blank were mostly more negative than the measured ones. This layer's mean shift is negative from the blank and positive from the stack with no layer, so the calculation doesn't show which way it moves a threshold.", "threshold_shift_of_all_cells_V": {"mean": -0.233, "standard_error": 0.072, "cells": 126, "mean_from_the_stack_with_no_layer": 0.036}, "r2SCAN": {"vacuum_step_hafnia_less_silica_eV": -1.247, "slab_gap_eV": 4.163, "highest_filled_state_shares": {"O": 0.93, "Si": 0.01, "Hf": 0.01, "Ge": 0.0, "Pm": 0.06}, "lowest_empty_state_shares": {"O": 0.58, "Si": 0.01, "Hf": 0.21, "Ge": 0.11, "Pm": 0.09}, "threshold_shift_V": 0.363, "largest_force_left_eV_per_angstrom": 0.11, "dopants": {"Ge": {"effective_coordination_number": 4.15, "oxygen_bond_angstrom": 1.779, "share_of_its_oxygens_on_Si": 0.06, "share_of_its_oxygens_on_Hf": 0.71}, "Pm": {"effective_coordination_number": 4.4, "oxygen_bond_angstrom": 2.317, "share_of_its_oxygens_on_Si": 0.06, "share_of_its_oxygens_on_Hf": 0.65}}, "Si_O_Si_bridges": 47, "oxygens_on_one_Si": 2, "O_O_bonds": 0}, "structure_from_the_learned_potentials": {"cell_angstrom": [10.5, 10.5, 29.0], "elements": "O Si O O O O Si O O O Si O O Si O O Si Si Si O O Si O O O Si Si O Si O O O Si O O Si Si O O Si O Si O Si O O O O Si Si O O Si O O Si O O Si O O O O O O O Si O O O Si O O O Hf O O O O O Hf O O Hf O O Hf O O O Hf O O O Hf O O O Hf O Hf O O O O O O O O O O O Hf O O Hf Hf Hf O O Hf O O Hf Hf Hf Hf Hf Hf Hf O O O Hf Hf Hf O O O O O O Hf O O O Ge O O Pm Pm Pm O O O Pm O Ge O O Ge O O O O Ge", "tags": "0100100010110011011101001011001101001001100010000001001000010111011011111122122211121122122121122121112221121222221121222221212221111111211112121111111111111111111111", "positions_angstrom": [[7.891, 5.193, 6.218], [9.298, 1.814, 10.243], [6.822, 0.282, 7.947], [1.609, 0.13, 7.898], [1.84, 1.43, 10.197], [0.536, 1.276, 5.776], [8.693, 3.921, 6.882], [8.406, 7.182, 7.919], [3.532, 8.876, 11.717], [0.491, 7.145, 7.811], [8.862, 4.707, 9.983], [7.776, 1.745, 9.763], [2.058, 3.404, 5.268], [9.74, 7.282, 8.858], [9.731, 6.097, 10.005], [7.043, 8.867, 9.811], [4.563, 2.6, 8.156], [2.197, 8.03, 11.316], [3.712, 4.052, 10.639], [7.344, 5.032, 10.399], [5.439, 8.671, 7.651], [9.88, 9.41, 11.05], [3.94, 5.146, 5.129], [1.858, 6.798, 5.538], [2.952, 5.109, 9.699], [4.308, 0.776, 5.828], [6.0, 5.869, 10.755], [0.888, 9.058, 11.501], [6.03, 9.64, 8.801], [7.02, 7.79, 5.745], [6.013, 9.648, 12.085], [3.971, 0.945, 11.862], [7.302, 1.797, 8.214], [9.784, 8.753, 9.56], [4.41, 7.724, 5.383], [0.564, 7.515, 6.215], [7.065, 8.586, 11.414], [9.622, 7.086, 5.587], [4.414, 2.258, 5.079], [2.567, 1.731, 11.631], [9.64, 0.569, 11.247], [1.221, 1.483, 8.7], [6.127, 2.892, 8.254], [3.434, 6.524, 5.865], [4.98, 4.759, 11.375], [3.928, 3.719, 7.202], [5.436, 10.142, 5.47], [4.317, 1.161, 7.419], [8.194, 6.815, 6.338], [3.628, 3.622, 5.613], [8.135, 2.38, 6.93], [1.902, 6.775, 12.229], [0.884, 2.815, 6.197], [3.536, 6.479, 7.475], [10.124, 1.534, 8.9], [1.424, 10.497, 6.276], [8.848, 4.271, 8.442], [2.868, 0.084, 5.54], [5.616, 8.594, 6.034], [9.479, 3.365, 10.802], [0.703, 9.109, 5.957], [6.518, 7.082, 11.715], [10.254, 6.575, 16.365], [4.856, 10.193, 9.77], [10.112, 3.799, 6.108], [4.063, 2.778, 9.67], [3.53, 6.502, 9.085], [1.507, 2.741, 7.713], [5.116, 6.562, 9.565], [8.617, 8.778, 11.904], [4.581, 10.029, 11.371], [2.581, 7.648, 9.744], [6.8, 3.347, 20.324], [2.047, 8.956, 16.908], [10.089, 0.603, 22.392], [8.342, 9.987, 22.105], [3.038, 0.856, 20.228], [6.59, 9.665, 23.916], [8.34, 7.264, 21.913], [8.337, 2.014, 21.905], [10.497, 8.409, 17.112], [3.38, 1.527, 15.46], [3.03, 8.584, 20.135], [4.838, 8.518, 23.494], [10.13, 1.034, 20.265], [4.299, 6.613, 17.98], [1.338, 8.519, 23.497], [1.338, 4.741, 22.107], [0.824, 1.198, 15.293], [4.838, 9.988, 22.102], [8.338, 3.265, 23.491], [8.904, 8.292, 18.302], [8.339, 4.739, 22.105], [5.04, 1.335, 18.18], [1.757, 2.644, 16.432], [3.09, 1.972, 23.861], [3.093, 7.224, 23.87], [0.784, 8.993, 19.037], [6.589, 5.852, 22.396], [3.123, 3.393, 19.932], [3.197, 4.926, 18.511], [6.576, 0.824, 20.226], [4.836, 4.74, 22.106], [6.585, 7.224, 23.864], [6.588, 1.973, 23.859], [3.142, 6.072, 20.278], [6.455, 6.021, 20.124], [4.835, 7.265, 21.91], [10.067, 6.394, 20.266], [4.836, 2.014, 21.905], [10.085, 1.971, 23.864], [1.338, 9.989, 22.104], [3.088, 0.603, 22.39], [1.335, 7.267, 21.915], [8.241, 5.6, 18.411], [6.286, 10.197, 18.511], [8.34, 8.517, 23.496], [2.576, 9.995, 18.692], [3.087, 9.665, 23.917], [1.335, 2.016, 21.907], [4.837, 3.265, 23.491], [10.09, 9.664, 23.92], [10.086, 7.222, 23.873], [1.234, 2.316, 19.756], [10.088, 5.855, 22.399], [1.396, 7.307, 19.9], [1.337, 3.267, 23.493], [6.59, 0.602, 22.389], [3.087, 5.855, 22.398], [10.217, 4.9, 17.762], [1.459, 3.759, 18.187], [3.461, 3.916, 16.685], [4.475, 9.243, 18.219], [8.22, 7.212, 19.731], [8.41, 2.045, 19.648], [4.892, 2.401, 19.873], [6.588, 4.413, 23.919], [10.389, 3.635, 16.238], [9.886, 3.44, 19.389], [1.397, 6.166, 18.256], [9.511, 9.647, 15.914], [10.088, 4.412, 23.921], [4.718, 7.552, 19.684], [3.086, 4.413, 23.921], [8.173, 0.63, 18.078], [6.571, 9.952, 16.464], [3.578, 4.604, 14.988], [9.813, 4.584, 13.457], [5.171, 4.115, 18.556], [5.776, 2.548, 16.241], [9.838, 2.564, 13.984], [3.964, 8.282, 15.908], [6.545, 8.536, 19.671], [1.629, 1.293, 12.88], [2.001, 3.898, 14.582], [0.78, 6.027, 14.069], [3.2, 6.303, 15.034], [6.877, 4.528, 18.979], [5.159, 4.056, 14.638], [2.786, 3.341, 11.756], [2.269, 0.577, 14.444], [7.959, 1.592, 15.281], [1.633, 1.247, 18.046], [7.535, 3.185, 17.923], [2.775, 9.461, 14.32], [8.191, 0.195, 16.301]]}, "structure_after_r2SCAN": {"cell_angstrom": [10.5, 10.5, 29.0], "elements": "O Si O O O O Si O O O Si O O Si O O Si Si Si O O Si O O O Si Si O Si O O O Si O O Si Si O O Si O Si O Si O O O O Si Si O O Si O O Si O O Si O O O O O O O Si O O O Si O O O Hf O O O O O Hf O O Hf O O Hf O O O Hf O O O Hf O O O Hf O Hf O O O O O O O O O O O Hf O O Hf Hf Hf O O Hf O O Hf Hf Hf Hf Hf Hf Hf O O O Hf Hf Hf O O O O O O Hf O O O Ge O O Pm Pm Pm O O O Pm O Ge O O Ge O O O O Ge", "tags": "0100100010110011011101001011001101001001100010000001001000010111011011111122122211121122122121122121112221121222221121222221212221111111211112121111111111111111111111", "positions_angstrom": [[7.891, 5.193, 6.218], [9.3, 1.83, 10.238], [6.822, 0.282, 7.947], [1.609, 0.13, 7.898], [1.839, 1.446, 10.193], [0.536, 1.276, 5.776], [8.693, 3.921, 6.882], [8.406, 7.182, 7.919], [3.523, 8.89, 11.729], [0.491, 7.145, 7.811], [8.866, 4.715, 9.984], [7.777, 1.755, 9.76], [2.058, 3.404, 5.268], [9.74, 7.282, 8.858], [9.741, 6.101, 9.998], [7.044, 8.869, 9.807], [4.563, 2.6, 8.156], [2.181, 8.056, 11.329], [3.727, 4.068, 10.632], [7.347, 5.063, 10.386], [5.439, 8.671, 7.651], [9.876, 9.428, 11.034], [3.94, 5.146, 5.129], [1.858, 6.798, 5.538], [2.96, 5.117, 9.691], [4.308, 0.776, 5.828], [6.006, 5.894, 10.755], [0.891, 9.109, 11.472], [6.03, 9.64, 8.801], [7.02, 7.79, 5.745], [6.013, 9.681, 12.072], [3.971, 0.974, 11.842], [7.302, 1.797, 8.214], [9.773, 8.754, 9.552], [4.41, 7.724, 5.383], [0.564, 7.515, 6.215], [7.058, 8.607, 11.412], [9.622, 7.086, 5.587], [4.414, 2.258, 5.079], [2.563, 1.763, 11.622], [9.629, 0.572, 11.221], [1.221, 1.483, 8.7], [6.127, 2.892, 8.254], [3.434, 6.524, 5.865], [4.992, 4.776, 11.371], [3.928, 3.719, 7.202], [5.436, 10.142, 5.47], [4.317, 1.161, 7.419], [8.194, 6.815, 6.338], [3.628, 3.622, 5.613], [8.135, 2.38, 6.93], [1.835, 6.838, 12.27], [0.884, 2.815, 6.197], [3.536, 6.479, 7.475], [10.124, 1.542, 8.892], [1.424, 10.497, 6.276], [8.848, 4.271, 8.442], [2.868, 0.084, 5.54], [5.616, 8.594, 6.034], [9.477, 3.376, 10.79], [0.703, 9.109, 5.957], [6.514, 7.104, 11.725], [10.214, 6.787, 16.206], [4.848, 10.185, 9.766], [10.112, 3.799, 6.108], [4.075, 2.791, 9.669], [3.527, 6.517, 9.089], [1.507, 2.741, 7.713], [5.112, 6.583, 9.568], [8.612, 8.8, 11.896], [4.568, 10.045, 11.371], [2.572, 7.65, 9.763], [6.703, 3.621, 20.299], [1.94, 9.233, 16.859], [9.961, 0.901, 22.362], [8.214, 10.285, 22.075], [2.916, 1.136, 20.197], [6.462, 9.963, 23.887], [8.212, 7.561, 21.883], [8.209, 2.312, 21.876], [10.424, 8.616, 17.026], [3.37, 1.837, 15.477], [2.9, 8.869, 20.094], [4.711, 8.816, 23.464], [10.005, 1.32, 20.239], [4.169, 6.902, 17.966], [1.21, 8.817, 23.468], [1.21, 5.039, 22.078], [0.834, 1.43, 15.282], [4.71, 10.286, 22.072], [8.21, 3.563, 23.462], [8.852, 8.439, 18.216], [8.211, 5.036, 22.075], [4.891, 1.624, 18.146], [1.714, 2.908, 16.422], [2.962, 2.27, 23.831], [2.965, 7.522, 23.84], [0.664, 9.274, 18.97], [6.461, 6.15, 22.366], [2.976, 3.676, 19.916], [3.069, 5.214, 18.502], [6.433, 1.104, 20.195], [4.708, 5.038, 22.076], [6.458, 7.522, 23.835], [6.46, 2.271, 23.829], [3.003, 6.366, 20.248], [6.344, 6.296, 20.092], [4.707, 7.563, 21.88], [9.944, 6.665, 20.25], [4.708, 2.312, 21.875], [9.957, 2.269, 23.834], [1.21, 10.287, 22.075], [2.96, 0.901, 22.36], [1.207, 7.565, 21.885], [8.134, 5.828, 18.376], [6.134, 10.485, 18.494], [8.212, 8.815, 23.466], [2.45, 10.271, 18.652], [2.959, 9.963, 23.888], [1.207, 2.314, 21.878], [4.709, 3.563, 23.461], [9.962, 9.962, 23.891], [9.958, 7.52, 23.844], [1.106, 2.605, 19.724], [9.96, 6.153, 22.369], [1.257, 7.602, 19.869], [1.209, 3.565, 23.464], [6.462, 0.9, 22.36], [2.959, 6.153, 22.368], [10.107, 5.158, 17.687], [1.339, 4.065, 18.146], [3.405, 4.175, 16.708], [4.352, 9.51, 18.186], [8.107, 7.46, 19.686], [8.281, 2.308, 19.615], [4.756, 2.689, 19.844], [6.46, 4.711, 23.889], [10.3, 3.835, 16.193], [9.751, 3.694, 19.303], [1.24, 6.478, 18.21], [9.397, 9.9, 15.887], [9.96, 4.71, 23.891], [4.6, 7.84, 19.67], [2.959, 4.711, 23.891], [8.052, 0.847, 18.068], [6.424, 10.209, 16.444], [3.574, 4.86, 15.02], [9.718, 4.682, 13.446], [5.026, 4.422, 18.603], [5.684, 2.736, 16.222], [9.708, 2.729, 14.167], [3.866, 8.486, 15.996], [6.446, 8.803, 19.605], [1.624, 1.372, 12.879], [1.99, 4.153, 14.589], [0.728, 6.058, 14.068], [3.182, 6.549, 15.064], [6.752, 4.78, 18.939], [5.149, 4.287, 14.688], [2.799, 3.366, 11.743], [2.312, 0.819, 14.467], [7.82, 1.833, 15.303], [1.536, 1.542, 18.029], [7.336, 3.415, 17.864], [2.985, 9.764, 14.364], [8.057, 0.409, 16.302]]}, "notes_on_the_results": {"known_limit": "Where our DFT code holds a lanthanide's 4f shell in the core, it uses pslibrary's PAW files with an added f projector. That projector was set by agreement with VASP, so a repeat in VASP isn't wholly independent. "}, "run_times": ["melt and quench of 2 cells with the learned potential PET-MAD, 64 runs (166 atoms): 2,229 to 7,440 s each on 4 vCPUs (AMD EPYC, Intel Xeon).", "r²SCAN relaxation in our DFT code, 127 runs (166 atoms): 146 to 2,264 s each on 16 vCPUs (AMD EPYC, Intel Xeon).", "HSE06 single point in our DFT code, 4 runs (166 atoms): 524 to 1,050 s each on 16 vCPUs (AMD EPYC, Intel Xeon)."]}